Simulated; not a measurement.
{"formula": "InAlBi2", "space_group": "I-42d", "property": "band gap", "method": {"name": "HSE06, without phonons or spin–orbit coupling, but for the values that name the coupling", "program": "dft", "known_error": "In our tests HSE06 closed several narrow gaps, of up to 0.3 eV, and an optical one of 0.75 eV. A zero can also be false where the real crystal has a lower symmetry."}, "caution": "The crystal's structure or ground state is in some doubt; see the notes after the results.", "values": {"band_gap_eV": 0.0, "band_gap_with_spin_orbit_eV": 0.0}, "structure": {"cell": {"a": 6.528, "c": 13.021}, "sites": [["In", "4a", 0, 0, 0], ["Al", "4b", 0, 0, 0.5], ["Bi", "8d", 0.2706, 0.25, 0.125]], "relaxed_in": "r²SCAN+rVV10", "starting_structure": "a calculated one from the Alexandria database"}, "ground_state": {"method": "r²SCAN+rVV10", "program": "dft", "energy_above_hull_meV_per_atom": 13, "band_gap_eV": 0.0, "band_gap_with_spin_orbit_eV": 0.0, "magnetic_order": "none"}, "notes_on_the_results": {"notes": ["The bands touch, cross or nearly do, so any gap is under 0.05 eV.", "The band edges aren't followed once the gap has closed, so how far the bands overlap or have crossed is unknown.", "When HSE06 is made self-consistent with spin–orbit coupling, any gap is still under 0.05 eV.", "The remaining notes are on the crystal's structure and ground state.", "The ground state's bands, in r²SCAN+rVV10, touch or overlap only slightly, and that functional can close a real gap."]}, "run_times": {"this_property": ["HSE06 single point with band energies (8 atoms, 75 k-points, bands at 2 k-points): 48 s on 16 vCPUs (AMD EPYC).", "HSE06+SOC single point with band energies (8 atoms, 75 k-points, bands at 2 k-points): 3.9 min on 32 vCPUs (AMD EPYC).", "Together these used 2.3 vCPU-hours."]}}